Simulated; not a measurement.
{"formula": "CoAs", "space_group": "Pnma", "property": "shifts of the vibrations at Γ with pressure", "method": {"name": "harmonic modes at Γ, from force constants by displacements in r²SCAN, in cells with 2% less and more volume, with the shape and atoms relaxed, in the same magnetic order", "program": "The DFT code, with our own scripts for the modes and their slopes", "known_error": "In our only test on a metal, Sb, the slope was nearly twice the measured one, while in 14 insulators without moments, half of 62 measured slopes, all under 10 cm⁻¹ per GPa, were met within 0.4."}, "notes": ["A Grüneisen parameter is −d ln ν/d ln V, and a slope is that times the frequency over the bulk modulus, both at zero pressure and 0 K.", "In our tests, two codes' Grüneisen parameters differed by up to 0.15 for lines above 170 cm⁻¹, and mostly by up to 0.4 for those from 90 to 150, and none under 90 was compared. For a line near 90 cm⁻¹ that pressure softens fast, they were −5.9 and −4.4.", "In our tests on 20 non-magnetic metals in r²SCAN, 1.5 times the k-points along each axis changed the highest line's Grüneisen parameter by 3% or less in 18, and by 10 and 14% in the other two.", "The k-points can move a metal's low modes far: in our tests a denser mesh raised one by half in one metal, and made a large imaginary one real in another.", "The remaining notes are on the crystal's structure and ground state.", "r²SCAN puts the magnetic metals Cr, Fe and Co too low in energy beside many of their compounds, so one that has been made can seem unstable, most of all where that element is among its competing phases.", "r²SCAN can give a metal moments that are too large, or that the real one lacks, and can choose the wrong order."], "caution": "Some of these results are doubtful; see the notes after them.", "values": {"highest_mode_slope_cm-1_per_GPa": 3.2, "highest_mode_gruneisen_parameter": 1.71, "least_gruneisen_parameter_of_modes_from_50_cm-1": 0.8, "modes": [{"frequency_cm-1": 120, "symmetry": "B1g", "allowed_in": "Raman", "gruneisen_parameter": 0.8, "slope_cm-1_per_GPa": 0.6, "kinetic_energy_and_motion": "Co 54%, As 46%"}, {"frequency_cm-1": 145, "symmetry": "B3g", "allowed_in": "Raman", "gruneisen_parameter": 3.0, "slope_cm-1_per_GPa": 2.7, "kinetic_energy_and_motion": "Co 73%, As 27%"}, {"frequency_cm-1": 147, "symmetry": "Au", "allowed_in": "neither Raman nor infrared", "gruneisen_parameter": 2.4, "slope_cm-1_per_GPa": 2.2, "kinetic_energy_and_motion": "Co 89%"}, {"frequency_cm-1": 149, "symmetry": "B1u", "allowed_in": "infrared", "gruneisen_parameter": 2.4, "slope_cm-1_per_GPa": 2.2, "kinetic_energy_and_motion": "As 88%"}, {"frequency_cm-1": 149, "symmetry": "Ag", "allowed_in": "Raman", "gruneisen_parameter": 2.7, "slope_cm-1_per_GPa": 2.5, "kinetic_energy_and_motion": "Co 55%, As 45%"}, {"frequency_cm-1": 157, "symmetry": "Ag", "allowed_in": "Raman", "gruneisen_parameter": 2.2, "slope_cm-1_per_GPa": 2.2, "kinetic_energy_and_motion": "Co 58%, As 42%"}, {"frequency_cm-1": 166, "symmetry": "B3u", "allowed_in": "infrared", "gruneisen_parameter": 2.3, "slope_cm-1_per_GPa": 2.4, "kinetic_energy_and_motion": "Co 79%, As 21%"}, {"frequency_cm-1": 189, "symmetry": "B3u", "allowed_in": "infrared", "gruneisen_parameter": 2.93, "slope_cm-1_per_GPa": 3.5, "kinetic_energy_and_motion": "Co 58%, As 42%; stretches Co–As"}, {"frequency_cm-1": 193, "symmetry": "Ag", "allowed_in": "Raman", "gruneisen_parameter": 2.32, "slope_cm-1_per_GPa": 2.8, "kinetic_energy_and_motion": "As 57%, Co 43%"}, {"frequency_cm-1": 198, "symmetry": "Au", "allowed_in": "neither Raman nor infrared", "gruneisen_parameter": 1.52, "slope_cm-1_per_GPa": 1.9, "kinetic_energy_and_motion": "As 89%"}, {"frequency_cm-1": 207, "symmetry": "B2g", "allowed_in": "Raman", "gruneisen_parameter": 1.22, "slope_cm-1_per_GPa": 1.6, "kinetic_energy_and_motion": "As 89%"}, {"frequency_cm-1": 214, "symmetry": "B3g", "allowed_in": "Raman", "gruneisen_parameter": 1.66, "slope_cm-1_per_GPa": 2.2, "kinetic_energy_and_motion": "As 73%, Co 27%"}, {"frequency_cm-1": 215, "symmetry": "B2g", "allowed_in": "Raman", "gruneisen_parameter": 2.21, "slope_cm-1_per_GPa": 3.0, "kinetic_energy_and_motion": "Co 81%, As 19%"}, {"frequency_cm-1": 237, "symmetry": "B2g", "allowed_in": "Raman", "gruneisen_parameter": 1.75, "slope_cm-1_per_GPa": 2.6, "kinetic_energy_and_motion": "As 64%, Co 36%"}, {"frequency_cm-1": 241, "symmetry": "B1g", "allowed_in": "Raman", "gruneisen_parameter": 2.39, "slope_cm-1_per_GPa": 3.6, "kinetic_energy_and_motion": "As 54%, Co 46%; stretches Co–As"}, {"frequency_cm-1": 254, "symmetry": "B2u", "allowed_in": "infrared", "gruneisen_parameter": 1.82, "slope_cm-1_per_GPa": 2.9, "kinetic_energy_and_motion": "Co 56%, As 44%; stretches Co–As"}, {"frequency_cm-1": 257, "symmetry": "Ag", "allowed_in": "Raman", "gruneisen_parameter": 2.09, "slope_cm-1_per_GPa": 3.4, "kinetic_energy_and_motion": "As 57%, Co 43%; stretches Co–As"}, {"frequency_cm-1": 259, "symmetry": "B1u", "allowed_in": "infrared", "gruneisen_parameter": 1.57, "slope_cm-1_per_GPa": 2.5, "kinetic_energy_and_motion": "Co 73%, As 27%; stretches Co–As"}, {"frequency_cm-1": 276, "symmetry": "B3u", "allowed_in": "infrared", "gruneisen_parameter": 1.66, "slope_cm-1_per_GPa": 2.9, "kinetic_energy_and_motion": "As 82%, Co 18%"}, {"frequency_cm-1": 302, "symmetry": "B2g", "allowed_in": "Raman", "gruneisen_parameter": 1.76, "slope_cm-1_per_GPa": 3.4, "kinetic_energy_and_motion": "Co 72%, As 28%; stretches Co–As"}, {"frequency_cm-1": 303, "symmetry": "B1u", "allowed_in": "infrared", "gruneisen_parameter": 1.71, "slope_cm-1_per_GPa": 3.2, "kinetic_energy_and_motion": "Co 71%, As 29%; stretches Co–As"}], "bulk_modulus_GPa": 159, "percent_change_of_axes_for_1_percent_of_volume": {"a": 0.24, "b": 0.31, "c": 0.45}}, "measured": ["Measured: bulk modulus 123 GPa (MnP-type orthorhombic, high-pressure diffraction)."], "structure": {"cell": {"a": 5.218, "b": 3.455, "c": 5.86}, "sites": [["Co", "4c", -0.0013, 0.25, 0.2054], ["As", "4c", 0.2034, 0.25, 0.5855]], "relaxed_in": "r²SCAN", "starting_structure": "a measured one from the Crystallography Open Database"}, "ground_state": {"method": "r²SCAN", "program": "dft", "energy_above_hull_meV_per_atom": 17, "magnetic_order": "ferromagnetic"}, "notes_on_the_results": {"notes": ["If it's really a metal, free electrons largely hide the infrared lines.", "A separate calculation of its harmonic spectrum, by frozen waves, found no imaginary mode at its own wavevectors."]}, "run_times": {"this_property": ["r²SCAN relaxation in a fixed cell, 6 runs (8 atoms, 840 k-points, spin-polarised): from 14 s (1 step) to 37 s (4 steps) on 16 vCPUs (AMD EPYC), summing to 2.6 min.", "r²SCAN finite-difference Γ-point phonons with their ground state, 3 runs (8 atoms, 840 k-points, spin-polarised): 10 to 14 min each on 16 vCPUs (AMD EPYC), summing to 35 min.", "Together these used 10 vCPU-hours."]}}